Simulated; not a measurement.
{"series": "Ru(CH3C(CH2)C(CH2)CH2)(CO)3* → Ru(CO)3* + CH3C(CH2)C(CH2)CH2*, on the clean faces of conductors", "what_changes": "the face", "about": "These values are gathered from the members' own records, and the series may have further members that aren't given here. A pair of members is compared in the methods that have both. The methods disagree on it if two put it in opposite orders, each by more than any stated margin, and it's otherwise too close to tell if one is within that margin. Signs are counted likewise. A percentage is null where the mean size is within the margin. Agreement between methods doesn't show that they're right.", "quantities": [{"quantity": "the reaction's energy, in eV", "methods_and_checks": ["Plane-wave PAW DFT. rev-vdW-DF2 made the structures and vibrations, from starts that learned potentials proposed, and r²SCAN+rVV10, optB88-vdW and RPBE are single points on those structures. optB88-vdW is close kin to rev-vdW-DF2, so their agreement shows little, and RPBE has no dispersion, so it binds large fragments too weakly. A star marks what is adsorbed. Each fragment is alone in its cell on a clean face, where a film that grows is crowded and rough. Energies are electronic, with no zero-point energy unless they say so. Against 9 binding energies of H, O and small molecules on Ru, Rh and Ir, derived from measurements, the mean absolute error was 0.33 eV (29% of the mean size) in rev-vdW-DF2, 0.49 (43%) in r²SCAN+rVV10, 0.33 (29%) in optB88-vdW and 0.29 (25%) in RPBE. In rev-vdW-DF2, all of them were too strong. RPBE's error is mostly that of NH₃ and two alkanes, which it binds too weakly or not at all. In rev-vdW-DF2, 7 differences between them of over 0.2 eV (0.61 on average) were 25% off, and 100% had the right sign. So rev-vdW-DF2 missed our pass mark (0.2 eV and 25%, with differences under 50% off and 85% right in sign). Trends between faces are barely tested. No measured case had a halogen, a precursor or a large ligand, or was on Mo or a compound. In all 26 whole reactions that were checked against tabulated enthalpies (of metal halides, carbonyls and RuO₄), all four methods put the way from the gaseous precursor to the film too far uphill, by a mean 1.6 to 1.9 eV a molecule (47% to 57% of the mean size). Their spread doesn't show this error, and how it's shared among the steps is unknown."], "members": [{"member": "CsCl-type RuSi(110)", "rev-vdW-DF2": -0.06, "r²SCAN+rVV10": -0.03, "optB88-vdW": -0.1, "RPBE": -0.38}, {"member": "Ru(10-15)", "rev-vdW-DF2": -0.92, "r²SCAN+rVV10": -1.01, "optB88-vdW": -1.03, "RPBE": -1.57}, {"member": "RuAl(100)", "rev-vdW-DF2": -1.37, "r²SCAN+rVV10": -1.25, "optB88-vdW": -1.41, "RPBE": -1.72}], "agreement": {"margin": 0.05, "all methods but RPBE": {"on_each_member's_sign": {"agree": 2, "disagree": 0, "too_close_to_tell": 1}, "on_each_pair's_order": {"agree": 3, "disagree": 0}}, "all methods": {"on_each_member's_sign": {"agree": 2, "disagree": 0, "too_close_to_tell": 1}, "on_each_pair's_order": {"agree": 3, "disagree": 0}}, "r²SCAN+rVV10 against rev-vdW-DF2": {"on_each_member's_sign": {"agree": 2, "disagree": 0, "too_close_to_tell": 1}, "on_each_pair's_order": {"agree": 3, "disagree": 0}, "mean_difference": 0.02, "mean_absolute_difference_as_percent_of_the_mean_size": 10.2, "mean_absolute_difference_in_changes_between_members_as_percent_of_their_mean_size": 16.0}, "optB88-vdW against rev-vdW-DF2": {"on_each_member's_sign": {"agree": 3, "disagree": 0}, "on_each_pair's_order": {"agree": 3, "disagree": 0}, "mean_difference": -0.0633, "mean_absolute_difference_as_percent_of_the_mean_size": 8.1, "mean_absolute_difference_in_changes_between_members_as_percent_of_their_mean_size": 5.3}, "RPBE against rev-vdW-DF2": {"on_each_member's_sign": {"agree": 3, "disagree": 0}, "on_each_pair's_order": {"agree": 3, "disagree": 0}, "mean_difference": -0.44, "mean_absolute_difference_as_percent_of_the_mean_size": 56.2, "mean_absolute_difference_in_changes_between_members_as_percent_of_their_mean_size": 25.2}}}, {"quantity": "the barrier, as the rise from the reactants to the highest of them, the top and the products, in eV", "methods_and_checks": ["Plane-wave PAW DFT. rev-vdW-DF2 made the structures and vibrations, from starts that learned potentials proposed, and r²SCAN+rVV10, optB88-vdW and RPBE are single points on those structures. optB88-vdW is close kin to rev-vdW-DF2, so their agreement shows little, and RPBE has no dispersion, so it binds large fragments too weakly. A star marks what is adsorbed. Each fragment is alone in its cell on a clean face, where a film that grows is crowded and rough. Energies are electronic, with no zero-point energy unless they say so. Against 15 barriers of small molecules on Ru, Rh, Ir and NiAl, derived from measurements (three are those of functionals that match molecular beams, one of them RPBE), the mean absolute error was 0.41 eV (46% of the mean size) in rev-vdW-DF2, 0.50 (55%) in r²SCAN+rVV10, 0.35 (39%) in optB88-vdW and 0.16 (18%) in RPBE. On average rev-vdW-DF2 put the 7 from the gas 0.56 eV (77%) too low, the 5 splittings on the surface 0.29 eV (31%) too low and the 3 recombinations 0.28 eV (22%) too high. In rev-vdW-DF2, 29 differences between them of over 0.2 eV (0.87 on average) were 58% off, and 86% had the right sign. So rev-vdW-DF2 missed our pass mark (0.2 eV and 25%, with differences under 50% off and 85% right in sign). RPBE met it. Trends between faces are barely tested. No measured case had a halogen, a precursor or a large ligand, or was on Mo or a silicide. In all 26 whole reactions that were checked against tabulated enthalpies (of metal halides, carbonyls and RuO₄), all four methods put the way from the gaseous precursor to the film too far uphill, by a mean 1.6 to 1.9 eV a molecule (47% to 57% of the mean size). Their spread doesn't show this error, and how it's shared among the steps is unknown."]}]}